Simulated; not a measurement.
{"formula": "CrTiVSe4", "space_group": "Cm", "property": "a calculation that gave no result", "of": {"calculation": "the electrons' response", "settings": {"functional": "hse06"}}, "method": {"name": "the electrons' response in HSE06, for the crystal as relaxed in r²SCAN", "program": "dft"}, "notes": ["The remaining notes are on the crystal's structure and ground state.", "r²SCAN can choose the wrong magnetic order, or give one to a crystal that really has none."], "caution": "The crystal's structure or ground state is in some doubt; see the notes after the results.", "structure": {"cell": {"a": 13.449, "b": 3.649, "c": 6.382, "beta": 117.01}, "sites": [["Cr", "2a", 0, 0, 0], ["Ti", "2a", 0.4848, 0, 0.4303], ["V", "2a", 0.742, 0, 0.7253], ["Se", "2a", 0.1095, 0, 0.7518], ["Se", "2a", 0.3799, 0, 0.7032], ["Se", "2a", 0.6237, 0, 0.2631], ["Se", "2a", 0.861, 0, 0.1708]], "relaxed_in": "r²SCAN", "starting_structure": "a calculated one, made by putting other elements into a structure from the Materials Project or the Crystallography Open Database and relaxing it with the learned potential PET-OMat"}, "ground_state": {"method": "r²SCAN", "program": "dft", "energy_above_hull_meV_per_atom": 26, "magnetic_order": "antiferromagnetic"}, "notes_on_the_results": {"notes": ["The electrons, or their response, did not reach self-consistency.", "The remaining notes are on the crystal's structure and ground state.", "Against the structure on which the magnetic orders were first compared, the lowest one's relaxation shifts atoms by up to 0.10 Å.", "Calculated moments can open a gap as narrow as this crystal's in one that is really a metal, as r²SCAN's do in TaSe₂, though a real gap may also be wider."]}, "run_times": {"this_calculation": ["HSE06 single point (14 atoms, 36 k-points, spin-polarised): 50 s on 16 vCPUs (AMD EPYC).", "HSE06 DFPT permittivity and Born charges with their ground state, stopped by an error, 2 runs (14 atoms, 36 k-points, spin-polarised): 22 to 23 min each on 32 vCPUs (AMD EPYC).", "Together these used 25 vCPU-hours."]}}